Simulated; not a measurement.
{"formula": "Ba3V4O13", "space_group": "C2/c", "property": "relaxed structure and ground state", "method": {"name": "r²SCAN+rVV10", "program": "dft", "in_general": "The crystal is relaxed with density functional theory in a plane-wave PAW code, using r²SCAN+rVV10, with spin. That is r²SCAN, a meta-GGA functional, with the nonlocal rVV10 term for dispersion forces. DFT starts from a learned potential's guess (PET-MAD or PET-OMat) where that lies near the starting structure, and from the starting structure too where the guess goes far. A few collinear magnetic orders are tried wherever a moment survives, and the relaxation keeps the starting symmetry unless such an order lowers it. All this is at 0 K, for perfectly ordered crystals, without zero-point energy, spin–orbit coupling or a Hubbard U."}, "structure": {"cell": {"a": 15.972, "b": 8.837, "c": 10.128, "beta": 113.03}, "sites": [["Ba", "4e", 0, 0.1047, 0.25], ["Ba", "8f", 0.2047, 0.1665, 0.6937], ["V", "8f", 0.0919, 0.1908, 0.002], ["V", "8f", 0.1128, 0.4813, 0.3691], ["O", "4e", 0, 0.4311, 0.25], ["O", "8f", 0.0199, 0.1602, 0.5477], ["O", "8f", 0.1174, 0.3908, 0.0048], ["O", "8f", 0.1316, 0.091, 0.8974], ["O", "8f", 0.1446, 0.1345, 0.1736], ["O", "8f", 0.1628, 0.3198, 0.4376], ["O", "8f", 0.1677, 0.4454, 0.7768]], "relaxed_in": "r²SCAN+rVV10", "starting_structure": "a measured one from the Crystallography Open Database", "before_relaxation": {"space_group": "C2/c", "cell": {"a": 16.1, "b": 8.947, "c": 10.173, "beta": 114.39}, "sites": [["Ba", "4e", 0, 0.1186, 0.25], ["Ba", "8f", 0.2056, 0.1639, 0.6982], ["V", "8f", 0.092, 0.1864, 0.0027], ["V", "8f", 0.1147, 0.4885, 0.3688], ["O", "4e", 0, 0.437, 0.25], ["O", "8f", 0.0202, 0.1669, 0.5463], ["O", "8f", 0.1273, 0.3801, 0.0062], ["O", "8f", 0.1277, 0.0811, 0.9004], ["O", "8f", 0.1455, 0.1336, 0.1771], ["O", "8f", 0.1645, 0.3283, 0.4408], ["O", "8f", 0.1674, 0.4442, 0.7731]]}}, "values": {"volume_Å3_per_atom": 16.44, "density_g_per_cm3": 4.16, "formation_energy_eV_per_atom": -2.982, "cohesive_energy_eV_per_atom": 6.15, "band_gap_eV": 3.39, "least_direct_gap_eV": 3.43, "magnetic_order": "none"}, "measured": ["Measured at an unlisted temperature: a = 16.100 Å, b = 8.947 Å, c = 10.173 Å and β = 114.39° (Gatehouse et al., Journal of Solid State Chemistry 71, 390, 1987; COD 1529972). The relaxed volume is 1.4% smaller. In the measured cell, the relaxed fractional coordinates put every atom within 0.19 Å of its measured place."], "notes_on_the_results": {"notes": ["Relaxed Ba₃V₄O₁₃: space group C2/c, 40 atoms in the primitive cell, 16.44 Å³ per atom, 4.16 g/cm³", "Neighbours: Ba1 has 11 O at 2.68 to 3.21 Å. Ba2 has 9 O (8 at 2.74 to 2.91 and 1 at 3.30 Å) [1 more O at 3.58 Å]. V1 and V2 have 4 O at 1.64 to 1.81 Å [VO₄ tetrahedron, angles 105 to 114°]. O1 has 2 V at 1.79 Å (151° apart) and 1 Ba at 2.88 Å. O2 and O6 have 1 V at 1.65 to 1.68 Å and 3 Ba at 2.74 to 3.21 Å. O3 has 2 V at 1.76 and 1.81 Å (132° apart) and 1 Ba at 3.30 Å. O4 and O7 have 1 V at 1.64 to 1.68 Å and 2 Ba at 2.68 to 2.82 Å. O5 has 1 V at 1.68 Å and 3 Ba (1 at 2.72, 1 at 2.81 and 1 at 2.86 Å). The shortest V–V distance is 3.27 Å and Ba–V 3.45 Å.", "DFT ends in this structure both from the starting structure and from a learned potential's guess.", "Formation energy: −2.982 eV per atom, from bcc Ba (space group Im-3m), bcc V (space group Im-3m) and O₂ molecules.", "Magnetism: no moments survive from a start with parallel spins.", "Band gap (r²SCAN+rVV10): 3.39 eV, indirect, from the zone-boundary point k = (0, 0, 0.5) to a point near k = (0.86, 0, −0.17). The least direct gap is 3.43 eV, at the zone-boundary point k = (0.5, 0.5, −0.5). Here k is in the reciprocal axes of the conventional cell."]}, "run_times": {"this_calculation": ["The learned potential PET-OMat, first guess at the structure, which DFT may not use (40 atoms): 14 s on 4 vCPUs (AMD EPYC).", "r²SCAN+rVV10 single point, 3 runs (40 atoms): from 12 s (16 k-points, spin-polarised) to 21 s (60 k-points) on 16 vCPUs, summing to 48 s.", "r²SCAN+rVV10 relaxation, 2 runs (40 atoms): 23 s (18 k-points, 8 steps) and 26 s (12 k-points, 7 steps) on 16 vCPUs.", "r²SCAN+rVV10 single point with band energies, 2 runs (40 atoms, 16 k-points): 17 s (bands at 39 k-points) and 24 s (bands at 46 k-points) on 16 vCPUs.", "Together these used 38 vCPU-minutes."]}}